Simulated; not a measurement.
{"formula": "Ag4ZnGa4", "space_group": "I4/mmm", "property": "electric field gradients and quadrupole couplings", "method": {"name": "r²SCAN", "program": "dft", "known_error": "In our tests on 74 crystals, 83 quadrupole couplings of various elements lay typically 10% from the measured ones, and within 25% four times in five, though small ones can be far off."}, "notes": ["The gradients are for atoms at rest. Vzz is the tensor's principal value of largest size. A coupling is the size of eQVzz/h, for the isotope's tabulated quadrupole moment Q (Stone, IAEA, INDC(NDS)-0833, 2021)."], "caution": "Some of these results are doubtful; see the notes after them.", "values": {"sites": {"Ag": {"Vzz_1e21_V_per_m2": 1.25, "asymmetry": 0.41}, "Zn": {"Vzz_1e21_V_per_m2": -1.92, "asymmetry": 0.0, "isotope": "67Zn", "quadrupole_coupling_size_MHz": 5.67, "highest_NQR_line_MHz": 1.7}, "Ga": {"Vzz_1e21_V_per_m2": -0.54, "asymmetry": 0.81, "Vzz_axis": "along c", "isotope": "69Ga", "quadrupole_coupling_size_MHz": 2.22, "highest_NQR_line_MHz": 1.23}}}, "structure": {"cell": {"a": 8.687, "c": 3.992}, "sites": [["Ag", "8h", 0.3354, 0.3354, 0], ["Zn", "2a", 0, 0, 0], ["Ga", "8i", 0.3344, 0, 0]], "relaxed_in": "r²SCAN", "starting_structure": "a calculated one from the Alexandria database"}, "ground_state": {"method": "r²SCAN", "program": "dft", "energy_above_hull_meV_per_atom": 83, "magnetic_order": "none"}, "notes_on_the_results": {"notes": ["At Ga, a coarser mesh of k-points changes the gradient by 10%.", "By Löwdin's projections, Ga's p orbital along the axis of Vzz holds 0.75 electrons, and the two across it 0.79 each on average. These counts move charge from anions to cations, so they compare only between sites with like neighbours, and to about 0.03 electron. In our tests an imbalance of under 0.2 electron followed the gradient poorly.", "At Ag and Zn, a coarser mesh of k-points may change the gradient by up to a quarter, or by 0.04 × 10²¹ V/m² where it is small.", "Where the asymmetry is near 1, Vzz's sign and axis say little."]}, "run_times": {"this_property": ["r²SCAN single point with electric field gradients (9 atoms, 3,000 k-points): 17 s on 16 vCPUs (AMD EPYC).", "r²SCAN single point with electric field gradients (9 atoms, 1,296 k-points): 29 s on 4 vCPUs (AMD EPYC).", "r²SCAN single point (9 atoms, 648 k-points): 25 s on 4 vCPUs (AMD EPYC).", "Together these used 8.1 vCPU-minutes."]}}